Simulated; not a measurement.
{"formula": "SrZn3Ti4O12", "space_group": "Im-3", "property": "effective masses", "method": {"name": "r²SCAN without spin–orbit coupling or phonons, as the bare bands' conductivity masses, averaged over each edge's carriers at 300 K", "program": "The DFT code and BoltzTraP2 26.3.1", "known_error": "In our tests against HSE06 with spin–orbit coupling, r²SCAN's mean masses were 8% off for the electrons of 12 semiconductors and 13% off for the holes of nine, which were mostly too light."}, "notes": ["The distance to the next band is the least at one k-point, among the states within 0.1 eV of the edge.", "The remaining notes are on the crystal's structure and ground state.", "The gap in r²SCAN is typically 20 to 30% too narrow, by our tests."], "structure": {"cell": {"a": 7.469}, "sites": [["Sr", "2a", 0, 0, 0], ["Zn", "6b", 0, 0.5, 0.5], ["Ti", "8c", 0.25, 0.25, 0.25], ["O", "24g", 0, 0.1861, 0.3023]], "relaxed_in": "r²SCAN", "starting_structure": "a calculated one from the Open Quantum Materials Database"}, "values": {"electron_mass_mₑ": 1.0, "electron_density_of_states_mass_mₑ": 1.2, "effective_density_of_conduction_states_at_300_K_per_cm3": 3.1e+19, "conduction_bottom_at": "H", "distance_to_the_next_conduction_band_eV": 0.0, "hole_mass_mₑ": 1.3, "hole_density_of_states_mass_mₑ": 2.5, "effective_density_of_valence_states_at_300_K_per_cm3": 9.8e+19, "valence_top_at": "H", "distance_to_the_next_valence_band_eV": 0.0}, "ground_state": {"method": "r²SCAN", "program": "dft", "energy_above_hull_meV_per_atom": 50, "magnetic_order": "none"}, "notes_on_the_results": {"notes": ["Three bands meet at the valence top, to within 5 meV."]}, "run_times": {"this_property": ["r²SCAN single point with band energies (20 atoms, 4×4×4 k-mesh, bands at 23 k-points): 13 s on 4 vCPUs (AMD EPYC).", "r²SCAN single point with band energies, 4 runs (20 atoms, 4×4×4 k-mesh): from 12 s (bands at 125 k-points) to 27 s (bands at 320 k-points) on 16 vCPUs (AMD EPYC), summing to 68 s.", "BoltzTraP2, band interpolation and Boltzmann transport (20 atoms, 6 bands, 339 irreducible k-points): 5 s on 4 vCPUs (AMD EPYC).", "Together these used 19 vCPU-minutes."]}}